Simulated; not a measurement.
{"formula": "ScAlCr2S6", "space_group": "R3", "property": "band gap and magnetic moments under pressure", "method": {"name": "r²SCAN, from cells of slightly less and more volume with the shape and atoms relaxed, at 0 K", "program": "dft", "known_error": "In our tests of r²SCAN on nine mostly stiff crystals without moments, the gap's dE/d ln V was on average 1.0 eV from the measured one and its dE/dP 7 meV per GPa, though a soft crystal's error per GPa can be many times that, and those tests say nothing of a magnet's slopes."}, "notes": ["The remaining notes are on the crystal's structure and ground state.", "r²SCAN can choose the wrong magnetic order, or give one to a crystal that really has none."], "caution": "Some of these results are doubtful; see the notes after them.", "structure": {"cell": {"a": 6.132, "c": 16.691}, "sites": [["Sc", "3a", 0, 0, 0], ["Al", "3a", 0, 0, 0.4987], ["Cr", "3a", 0, 0, 0.3075], ["Cr", "3a", 0, 0, 0.8091], ["S", "9b", 0.003, 0.3189, 0.8997], ["S", "9b", 0.0173, 0.7076, 0.4049]], "relaxed_in": "r²SCAN", "starting_structure": "a calculated one from the Alexandria database"}, "values": {"gap_slope_with_pressure_meV_per_GPa": 11.3, "gap_slope_with_log_volume_eV": -1.11, "least_direct_gap_slope_with_log_volume_eV": -0.68, "log_moment_slope_with_log_volume": 0.44, "hydrostatic_bulk_modulus_GPa": 98.2}, "ground_state": {"method": "r²SCAN", "program": "dft", "energy_above_hull_meV_per_atom": 68, "band_gap_eV": 1.02, "magnetic_order": "ferromagnetic"}, "notes_on_the_results": {"notes": ["With 2% less and more volume (steps of 0.02 in ln V), and the shape and atoms relaxed, in the same magnetic order, the pressure changes by +2.05 and −1.88 GPa, which is a bulk modulus of 98.2 GPa. Each 1% of volume changes a by 0.34% and c by 0.33%.", "The r²SCAN gap changes by +22 meV when squeezed and by −22 meV when stretched, so dE/d ln V is −1.11 eV and dE/dP is 11.3 meV per GPa.", "The least direct gap changes by +13 meV when squeezed and by −14 meV when stretched, so its dE/d ln V is −0.68 eV and its dE/dP is 7.0 meV per GPa.", "The integral of the spin density's size, which is 0.70 μB per atom, changes by −0.85% when squeezed and by +0.90% when stretched, so d ln m/d ln V is 0.44. The net moment doesn't change.", "A slope of under 1 eV in the volume is within the method's error, so even its sign is unsure.", "The remaining notes are on the crystal's structure and ground state.", "Without a U, the gap in r²SCAN of a compound with moments on an open d shell can be several times too narrow."]}, "run_times": {"this_property": ["r²SCAN relaxation in a fixed cell, 5 runs (10 atoms, 6×6×6 k-mesh, spin-polarised): from 13 s (1 step) to 27 s (5 steps) on 16 vCPUs (AMD EPYC), summing to 99 s.", "r²SCAN single point with band energies, 3 runs (10 atoms, 6×6×6 k-mesh, bands at 34 k-points, spin-polarised): 10 to 11 s each on 16 vCPUs (AMD EPYC), summing to 32 s.", "Together these used 35 vCPU-minutes."]}}